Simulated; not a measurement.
{"formula": "HfTaN", "space_group": "P4/nmm", "property": "surface energy and work function", "of": {"face": "(0 0 1)", "termination": "N, with Hf at 0.12 Å beneath it as cut"}, "method": {"name": "r²SCAN on a slab", "program": "dft", "known_error": "In our r²SCAN tests, work functions were 0.2 eV too low on average and up to 0.7 (37 faces of 16 crystals), and five elements' mean surface energies within 21% of measurement; compounds' are untested."}, "notes": ["The surface stress is rough: in our test on one face of a metal, it went from 0.8 to 1.9 N/m with the mesh and the thickness.", "The cut breaks 36.7 Hf–Hf (3.28 Å) and 18.3 Hf–N (2.19 Å) bonds per nm², for the two new faces together.", "The slab is bare and stoichiometric. A learned potential (PET-OMat) chose its cut and starting positions, from which r²SCAN relaxed it. A reconstruction may have been missed, and no other thickness was tried.", "The values leave out spin–orbit coupling."], "structure": {"origin_choice": 2, "cell": {"a": 3.303, "c": 7.74}, "sites": [["Hf", "2c", 0.25, 0.25, 0.1488], ["Ta", "2c", 0.25, 0.25, 0.5876], ["N", "2c", 0.25, 0.25, 0.8664]], "relaxed_in": "r²SCAN", "starting_structure": "a calculated one, made by putting other elements into a structure from the Materials Project or the Crystallography Open Database and relaxing it with the learned potential PET-OMat", "slab": {"atoms": 12, "thickness_A": 15.5, "surface_cell": {"a": 3.3, "b": 3.3, "gamma": 90.0}}}, "values": {"surface_energy_J_per_m2": 1.89, "work_function_eV": 2.96, "tensile_surface_stress_averaged_over_directions_N_per_m": 5.0, "outer_atoms_move_out_from_slab_middle_A": {"N": 0.02}}, "ground_state": {"method": "r²SCAN", "program": "dft", "energy_above_hull_meV_per_atom": 48, "magnetic_order": "none"}, "run_times": {"this_property": ["The learned potential PET-OMat, first guess at the structure, which DFT may not use (6 atoms): 7 s on 4 vCPUs (Intel Xeon).", "The learned potential PET-OMat, screening and relaxations of candidate slabs, 3 runs (at most 112 atoms): from 31 s (1 face) to 96 s (14 faces) on 16 vCPUs (Intel Xeon), summing to 2.7 min.", "r²SCAN relaxation in a fixed cell (12 atoms, 121 k-points, cell with vacuum, 5 steps): 7 s on 16 vCPUs (AMD EPYC).", "r²SCAN single point, 3 runs: from 26 s (12 atoms, 289 k-points, cell with vacuum) to 39 s (6 atoms, 2,618 k-points) on 4 vCPUs, summing to 1.7 min.", "r²SCAN relaxation in a fixed cell, 3 runs (cell with vacuum): from 41 s (30 atoms, 55 k-points, 5 steps) to 3.8 min (60 atoms, 30 k-points, 7 steps) on 16 vCPUs, summing to 5.3 min.", "r²SCAN single point, 4 runs: from 16 s (12 atoms, 1,260 k-points) to 87 s (60 atoms, 63 k-points, cell with vacuum) on 16 vCPUs, summing to 3.5 min.", "r²SCAN single point (6 atoms, 2,380 k-points): 38 s on 4 vCPUs (Intel Xeon).", "Together these used 3.3 vCPU-hours.", "These runs were for 4 cuts of its faces together."]}}